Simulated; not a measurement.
{"formula": "Ca4Cu2Al3", "space_group": "C2/m", "property": "electric field gradients and quadrupole couplings", "method": {"name": "r²SCAN", "program": "dft", "known_error": "In our tests on 74 crystals, 83 quadrupole couplings of various elements lay typically 10% from the measured ones, and within 25% four times in five, though small ones can be far off."}, "notes": ["The gradients are for atoms at rest. Vzz is the tensor's principal value of largest size. A coupling is the size of eQVzz/h, for the isotope's tabulated quadrupole moment Q (Stone, IAEA, INDC(NDS)-0833, 2021). A site's number counts its element's sites in the structure's order."], "caution": "Some of these results are doubtful; see the notes after them.", "values": {"sites": {"Ca1": {"Vzz_1e21_V_per_m2": 2.55, "asymmetry": 0.44, "isotope": "43Ca", "quadrupole_coupling_size_MHz": 2.52, "highest_NQR_line_MHz": 0.529}, "Ca2": {"Vzz_1e21_V_per_m2": -1.42, "asymmetry": 0.97, "isotope": "43Ca", "quadrupole_coupling_size_MHz": 1.4, "highest_NQR_line_MHz": 0.269}, "Cu": {"Vzz_1e21_V_per_m2": -2.81, "asymmetry": 0.96, "Vzz_axis": "along b", "isotope": "63Cu", "quadrupole_coupling_size_MHz": 15.0, "highest_NQR_line_MHz": 8.55}, "Al1": {"Vzz_1e21_V_per_m2": 1.83, "asymmetry": 0.79, "isotope": "27Al", "quadrupole_coupling_size_MHz": 6.49, "highest_NQR_line_MHz": 1.78}, "Al2": {"Vzz_1e21_V_per_m2": 1.11, "asymmetry": 0.8, "isotope": "27Al", "quadrupole_coupling_size_MHz": 3.95, "highest_NQR_line_MHz": 1.08}}}, "structure": {"cell": {"a": 15.274, "b": 4.112, "c": 7.253, "beta": 108.12}, "sites": [["Ca", "4i", 0.232, 0, 0.1808], ["Ca", "4i", 0.4167, 0, 0.6209], ["Cu", "4i", 0.4144, 0, 0.058], ["Al", "2a", 0, 0, 0], ["Al", "4i", 0.0907, 0, 0.7362]], "relaxed_in": "r²SCAN", "starting_structure": "a calculated one from the Alexandria database"}, "ground_state": {"method": "r²SCAN", "program": "dft", "energy_above_hull_meV_per_atom": 53, "magnetic_order": "none"}, "notes_on_the_results": {"notes": ["By Löwdin's projections, Cu's d orbitals hold 9.72 electrons, and dxy + dx²−y² − (dxz + dyz)/2 − dz² is +0.04, with z along the axis of Vzz. These counts move charge from anions to cations, so they compare only between sites with like neighbours, and to about 0.03 electron. A positive imbalance makes Vzz more positive, but uneven p orbitals, which aren't counted, often outweigh it.", "At Ca1, Ca2, Al1 and Al2, a coarser mesh of k-points may change the gradient by up to a quarter, or by 0.04 × 10²¹ V/m² where it is small.", "Where the asymmetry is near 1, Vzz's sign and axis say little."]}, "run_times": {"this_property": ["r²SCAN single point with electric field gradients, 2 runs (9 atoms): 12 s (972 k-points) and 20 s (1,920 k-points) on 16 vCPUs (AMD EPYC).", "r²SCAN single point (9 atoms, 432 k-points): 15 s on 16 vCPUs (AMD EPYC).", "Together these used 13 vCPU-minutes."]}}